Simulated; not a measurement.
{"subject": "Diffusion of one Ir adatom on Au(111) under 3% of biaxial tension", "series": ["Adatoms on Au(111) under 3% of biaxial tension, in which the adatom changes", "Ir adatoms on Au(111), under strain, in which the biaxial strain changes"], "substrate": "The cell has Au₆₄ and one adatom, in 11.95 × 11.95 Å at 60°, and is 22.6 Å high. It was cut from the fcc crystal (a = 4.101 Å in r²SCAN+rVV10), with close-packed rows along x, and its lowest 32 atoms are held. The clean slab was relaxed in each semilocal method, also from one random shake, which found nothing lower by over 0.02 eV. No other reconstruction was tried, whatever the real face does.", "method": {"r²SCAN+rVV10": "Plane-wave PAW in the DFT code, with a cutoff of 570 eV (the middle of a smooth one), 3 × 3 k-points centred on Γ, Gaussian smearing of 0.15 eV extrapolated to zero, and a dipole correction. Spin is collinear, with a free moment. Each site and saddle is converged to 0.03 eV/Å on DFT's own forces, and each saddle's DFT curvature along its path is negative or nearly zero, unless a doubt says otherwise. Forces had an SCF tolerance of 1e-6 eV an atom, which is looser than the default. Each energy had the default, and the program's search for lower electronic states.", "PBEsol": "Converged in the same way at its own lattice constant (-0.4%), with a cutoff of 420 eV. Its points began at r²SCAN+rVV10's, and it had no search of its own for other sites or paths.", "RPBE": "Converged in the same way at its own lattice constant (+2.4%), with a cutoff of 420 eV. r²SCAN+rVV10's points didn't give its barriers, so it had a search of its own, from those paths.", "search": "The learned potential PET-MAD-S v1.6.0, corrected to this case's 18 r²SCAN+rVV10 points, proposed the structures. From 6 unlike places it found 2 sites and traced 2 paths between sites, and 4 exchanges with one surface atom, of which DFT followed the lowest if it came within about 0.6 eV of the hops. Every energy here is DFT's, but which sites a saddle joins, and the stability of each point in other directions, rest on that corrected potential.", "left_out": "The energies have no zero-point or thermal part, and no spin–orbit coupling. The cell is neutral, and the surface has no defects but those named."}, "known_errors": ["No measurement on a strained, capped, alloyed or partly covered metal was compared. Against 87 measured barriers on flat faces, mostly of metals, r²SCAN+rVV10's median error is 26% (0.08 eV), more often too high than too low, which misses our mark of 20%. Between cases that share an adatom or a substrate and differ by over 0.1 eV, it has the right order in 169 of 186 pairs, with a mean error of 47% of the mean difference. The measurements have errors too, and those of different laboratories sometimes differ severalfold. On the 67 that all three have, the median errors are 25% in r²SCAN+rVV10, 26% in PBEsol and 19% in RPBE.", "Against 26 measured adsorption energies of metal atoms, nearly all on metals, r²SCAN+rVV10's median error is 26% (0.53 eV; always guessing the measured median gives 15%), and it binds too strongly in 21. That misses our mark of 10%.", "A harder search from other starts, begun on another potential, was made for 24 random cases of this sort. It changed none of 31 barriers by over 0.03 eV, and 2 more had a value in only one of the searches. Rearranged structures are only met by chance, and it met one over 0.1 eV below the usual search's lowest in 1 of those cases. In one its lowest site was 1.6 eV (20%) higher.", "In 15 random cases on flat metals, two more layers with a finer k-mesh and more vacuum changed barriers by a mean of 0.01 eV (2% of their mean size) and at most 0.03 eV, and adsorption energies by a mean of 0.04 eV (1% or less of their mean size) and at most 0.14 eV. In 1 case the larger cell gave no barrier. In one more the two cells' lowest sites were unlike structures, 2.8 eV apart.", "In 11 random cases on flat metals, a wider cell changed barriers by a mean of 0.01 eV (3% of their mean size) and at most 0.07 eV, and adsorption energies by a mean of 0.04 eV (1% of their mean size) and at most 0.11 eV. In one more the two cells' lowest sites were unlike structures, 1.1 eV apart."], "meanings": "An adsorption energy is from the clean slab and the free atom, and is negative where the atom binds. A barrier for hopping is the highest saddle on the lowest route that was found from the adatom's lowest site to a copy of it, less that site's energy. A structure counts as rearranged, and not as a site, if an atom of the slab has left its place, or if the adatom lies over 2 Å below where it would touch the slab from above (by covalent radii). In an exchange the adatom takes a surface atom's place, and that atom becomes the adatom. Its barrier also counts from the lowest site.", "doubts": ["Some of these results are doubtful; see the notes after them."], "energies_eV": {"barrier for hopping, in the easiest direction": {"r²SCAN+rVV10": 0.184, "PBEsol": 0.194, "RPBE": 0.156}, "barrier for exchange with a surface atom": {"PBEsol": 0.06, "RPBE": 0.001}, "adsorption energy": {"r²SCAN+rVV10": -4.009, "PBEsol": -4.641, "RPBE": -3.381}, "energy after an exchange, from the adatom's lowest site": {"r²SCAN+rVV10": -1.256}, "adsorption energy in the rearranged structure": {"r²SCAN+rVV10": -5.265}}, "not_found": ["The barrier for exchange with a surface atom isn't given in r²SCAN+rVV10. Its saddle lies 0.11 eV above the lowest site, but it begins at another site, and in r²SCAN+rVV10 the lowest way to there that was traced takes about 0.17 eV."], "agreement_between_methods": ["The barrier for hopping spans 0.038 eV among these 3 methods, or 21% of their mean size.", "The adsorption energy spans 1.260 eV among these 3 methods, or 31% of their mean size.", "Of the easiest hop and exchange, exchange is lower in PBEsol and RPBE.", "They agree on the sign of each energy that more than one of them gives."], "rates_per_second": {"about": "At 25, 100, 250 and 400 °C, for crossing one copy of that saddle from the site that its barrier counts from, by transition-state theory with no tunnelling or recrossing. Every method takes r²SCAN+rVV10's prefactors, which treat the adatom alone, on a held slab, as a quantum harmonic oscillator. The prefactors haven't been checked against measurements, and an error of 0.1 eV in a barrier changes a rate 49-fold at 25 °C and 5.6-fold at 400 °C.", "hopping, in the easiest direction": {"prefactor": "3.0e12, 3.0e12, 3.0e12, 3.0e12 (from vibrations of 3.3, 3.3 and 3.5 THz at the site, and 3.4 and 3.7 THz across the saddle)", "note": "The barrier is under 3 kT from 400 °C in RPBE. The motion is then no longer by separate hops, and the rate is only a scale.", "r²SCAN+rVV10": "2.3e9, 9.8e9, 5.0e10, 1.3e11", "PBEsol": "1.6e9, 7.2e9, 4.0e10, 1.1e11", "RPBE": "6.9e9, 2.3e10, 9.4e10, 2.0e11", "fastest_over_slowest": "4.4, 3.3, 2.3, 1.9"}, "exchange with a surface atom": {"prefactor": "3.0e12, 3.0e12, 3.0e12, 3.0e12 (assumed to be that for hopping in the easiest direction, so these rates may be tenfold off or more)", "note": "The barrier is under 3 kT from 25 °C in PBEsol and RPBE. The motion is then no longer by separate hops, and the rate is only a scale.", "PBEsol": "2.9e11, 4.6e11, 7.9e11, 1.1e12", "RPBE": "2.9e12, 2.9e12, 2.9e12, 2.9e12", "fastest_over_slowest": "9.9, 6.3, 3.7, 2.8"}}, "routes_in_r²SCAN+rVV10": {"barrier for hopping, in the easiest direction": "Routes of this height span the whole plane. On the corrected potential one of them has 2 moves, of 1.7 and 1.7 Å, and advances by (-1.5, 2.6) Å."}, "sites_and_saddles_in_r²SCAN+rVV10": {"lowest site": {"place": "an fcc hollow (above no atom of the second layer)", "nearest_neighbours_A": "3 Au at 2.54", "height_over_the_clean_slab's_outermost_atom_A": 1.54, "most_displaced_atom_of_the_slab": "Au, by 0.36 Å", "adatom's_Bader_charge_e": 0.03, "adatom's_Hirshfeld_moment_muB": 1.18, "cell's_moment_muB": 1.2, "change_in_the_work_function_eV": -0.07, "atoms_around_the_adatom_A": "Ir 0.00 0.00 0.00; Au 0.00 2.07 -1.46; Au 1.79 -1.04 -1.46; Au -1.79 -1.04 -1.46; Au 3.00 1.73 -1.54; Au -3.01 1.73 -1.54; Au 0.00 -3.47 -1.54; Au 1.46 0.84 -3.76; Au -1.46 0.84 -3.76; Au 0.00 -1.68 -3.76"}, "saddle of the hop": {"energy_over_the_lowest_site_eV": 0.184, "place": "a bridge", "nearest_neighbours_A": "2 Au at 2.52, 1 Au at 2.72, 1 Au at 2.88", "height_over_the_clean_slab's_outermost_atom_A": 1.58, "most_displaced_atom_of_the_slab": "Au, by 0.45 Å", "adatom's_Bader_charge_e": 0.03, "adatom's_Hirshfeld_moment_muB": 1.39, "cell's_moment_muB": 1.45, "change_in_the_work_function_eV": -0.05, "adatom's_rough_share_of_the_motion_along_the_path": 0.5, "atoms_around_the_adatom_A": "Ir 0.00 0.00 0.00; Au 1.15 1.58 -1.59; Au -0.80 -1.78 -1.59; Au -2.01 1.16 -1.41; Au 2.16 -1.25 -1.43; Au -0.57 0.33 -3.80"}, "saddle of the exchange, whose barrier isn't given": {"energy_over_the_lowest_site_eV": 0.112, "nearest_neighbours_A": "2 Au at 2.47, 1 Au at 2.49, 1 Au at 2.78", "height_over_the_clean_slab's_outermost_atom_A": 0.77, "most_displaced_atom_of_the_slab": "Au, by 0.87 Å", "adatom's_Bader_charge_e": 0.01, "adatom's_Hirshfeld_moment_muB": 0.33, "cell's_moment_muB": 0.32, "change_in_the_work_function_eV": 0.08, "adatom's_rough_share_of_the_motion_along_the_path": 0.25, "atoms_around_the_adatom_A": "Ir 0.00 0.00 0.00; Au 0.02 -2.36 -0.72; Au -1.83 1.50 -0.71; Au 2.13 1.10 -0.70; Au 0.17 0.14 -2.77; Au -2.69 -1.41 -0.72; Au 0.21 3.66 -0.76; Au 3.37 -1.50 -0.75; Au -2.76 0.20 -3.06; Au -1.32 -2.42 -3.08; Au 1.73 -2.33 -3.03"}, "end of the exchange": {"energy_over_the_lowest_site_eV": -1.256, "nearest_neighbours_A": "1 Au at 2.57, 1 Au at 2.66, 2 Au at 2.77, 2 Au at 2.79, 1 Au at 2.86, 1 Au at 2.87", "height_over_the_clean_slab's_outermost_atom_A": -0.18, "most_displaced_atom_of_the_slab": "Au, by 2.30 Å, with its neighbours 1 Ir at 2.57, 2 Au at 2.70 Å", "place": "in the place of the atom that it pushed out", "adatom's_Bader_charge_e": 0.03, "adatom's_Hirshfeld_moment_muB": 0.0, "change_in_the_work_function_eV": -0.08, "atoms_around_the_adatom_A": "Ir 0.00 0.00 0.00; Au -0.01 -1.68 1.94; Au 0.00 1.56 -2.16; Au 1.45 -1.10 -2.09; Au -1.46 -1.10 -2.08; Au 1.46 2.37 0.20; Au -1.47 2.37 0.20; Au -2.85 -0.20 0.20; Au 2.85 -0.20 0.20; Au 1.64 -2.93 0.20; Au -1.65 -2.94 0.20; Au 2.98 1.51 -2.11; Au -2.99 1.51 -2.10"}, "other site 1": {"energy_over_the_lowest_site_eV": 0.051, "place": "an hcp hollow (above an atom of the second layer)", "nearest_neighbours_A": "3 Au at 2.51", "height_over_the_clean_slab's_outermost_atom_A": 1.34, "most_displaced_atom_of_the_slab": "Au, by 0.46 Å", "adatom's_Bader_charge_e": 0.03, "adatom's_Hirshfeld_moment_muB": 1.11, "cell's_moment_muB": 1.13, "change_in_the_work_function_eV": 0.01, "atoms_around_the_adatom_A": "Ir 0.00 0.00 0.00; Au 1.88 1.09 -1.25; Au 0.00 -2.18 -1.25; Au -1.89 1.09 -1.25; Au 0.00 0.00 -3.44; Au 3.01 -1.74 -1.32; Au 0.00 3.48 -1.32; Au -3.02 -1.74 -1.32"}}, "in_the_other_searches": {"RPBE": {"lowest site": {"place": "an hcp hollow (above an atom of the second layer)", "nearest_neighbours_A": "3 Au at 2.52, 1 Au at 2.82", "size_of_the_adatom's_moment_muB": 0.0}, "saddle of the easiest hop": {"place": "a bridge", "nearest_neighbours_A": "2 Au at 2.56, 1 Au at 2.74, 1 Au at 2.85", "size_of_the_adatom's_moment_muB": 0.84}}}, "clean_surface": {"work_function_eV": {"r²SCAN+rVV10": 5.1, "PBEsol": 5.15, "RPBE": 4.85}, "top_layer's_d_band_centre_from_the_Fermi_level_eV": {"r²SCAN+rVV10": {"Au": -3.59}}}, "free_atom": {"moment_muB": {"r²SCAN+rVV10": 3.0, "PBEsol": 3.0, "RPBE": 3.0}}, "notes_on_the_results": {"doubts": ["The search met a structure in which the atom has gone beneath the surface, or displaced or reacted with its atoms, and which is 1.26 eV lower in r²SCAN+rVV10 and 1.26 eV lower in RPBE. So any barriers are those of a metastable adatom, and the barrier to that structure, which isn't given in r²SCAN+rVV10, may be lower.", "The methods give the adatom unlike spins at its lowest site, with 1.2 μB in r²SCAN+rVV10, 0.0 μB in PBEsol and 0.0 μB in RPBE."]}, "run_times": ["r²SCAN+rVV10 relaxation of a bulk metal in the DFT code (1 atoms): 8 s on 8 vCPUs (AMD EPYC).", "r²SCAN+rVV10 relaxation of a clean slab (64 atoms): 360 s on 16 vCPUs (AMD EPYC).", "search for sites and paths on the learned potential PET-MAD-S v1.6.0 (65 atoms): 159 s on 8 vCPUs (Intel Xeon).", "r²SCAN+rVV10 single points that steer the search in the DFT code, 4 runs (65 atoms): 14 to 27 s each on one H100.", "search for sites and paths on the learned potential PET-MAD-S v1.6.0, corrected to the DFT points so far, 8 runs (65 atoms): 161 to 345 s each on 8 vCPUs (AMD EPYC, Intel Xeon).", "r²SCAN+rVV10 points that settle a minimum, and its search for lower states, in the DFT code, 3 runs (65 atoms): 52 to 71 s each on one H100.", "r²SCAN+rVV10 points that settle a saddle, and its search for lower states, in the DFT code, 2 runs (65 atoms): 61 to 72 s each on one H100.", "r²SCAN+rVV10 single point of a clean slab, with the search for lower states, in the DFT code (64 atoms): 41 s on one H100.", "r²SCAN+rVV10 states of a free atom in the DFT code (1 atoms): 242 s on 8 vCPUs (AMD EPYC).", "r²SCAN+rVV10 single points for the adatom's vibrations in the DFT code, 2 runs (65 atoms): 51 to 55 s each on one H100.", "PBEsol relaxation of a bulk metal in the DFT code (1 atoms): 7 s on 8 vCPUs (AMD EPYC).", "PBEsol relaxation of a clean slab, 2 runs (64 atoms): 19 to 255 s each on 16 vCPUs (AMD EPYC).", "PBEsol single point of a clean slab, with the search for lower states, in the DFT code (64 atoms): 622 s on 16 vCPUs (Intel Xeon).", "PBEsol states of a free atom in the DFT code (1 atoms): 30 s on 8 vCPUs (AMD EPYC).", "PBEsol points that settle a minimum, and its search for lower states, in the DFT code, 2 runs (65 atoms): 40 to 78 s each on one H100.", "PBEsol points that settle a saddle, and its search for lower states, in the DFT code, 2 runs (65 atoms): 46 to 62 s each on one H100.", "RPBE relaxation of a bulk metal in the DFT code (1 atoms): 7 s on 8 vCPUs (AMD EPYC).", "RPBE relaxation of a clean slab, 2 runs (64 atoms): 25 to 444 s each on 16 vCPUs (AMD EPYC, Intel Xeon).", "RPBE single point of a clean slab, with the search for lower states, in the DFT code (64 atoms): 649 s on 16 vCPUs (Intel Xeon).", "RPBE states of a free atom in the DFT code (1 atoms): 49 s on 8 vCPUs (AMD EPYC).", "RPBE points that settle a minimum, and its search for lower states, in the DFT code, 4 runs (65 atoms): 32 to 100 s each on one H100.", "RPBE points that settle a saddle, and its search for lower states, in the DFT code, 6 runs (65 atoms): 50 to 65 s each on one H100.", "RPBE single points that steer the search in the DFT code, 3 runs (65 atoms): 12 to 29 s each on one H100."]}